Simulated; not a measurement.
{"formula": "K2LiMnCl6", "space_group": "P-3m1", "property": "optical response and colour of a metal", "method": {"name": "r²SCAN+U+rVV10 (U = 1.7 eV on Mn)", "program": "dft", "known_error": "In our tests on 21 metals, its reflectance near 633 nm missed the measured one by 4 percentage points in the median, but by 19 to 28 in copper, TiN and AuAl₂, and in an earlier test by 38 in VN."}, "notes": ["The spectrum is that of independent particles, without local fields or spin–orbit coupling. The free electrons' damping isn't calculated, but taken as 0.1 eV. The transitions between bands are smeared by 0.1 eV, and their lifetimes, which would smooth peaks and dips, are left out.", "A reflectance is a flat surface's at normal incidence, and the colour is that of its mirror reflection in daylight. They and ε are means over polarisations. The film is free-standing and has that mean ε, and the sunlight is AM1.5G. The sphere is far smaller than the wavelength, and a value for a range is a mean over photon energy. The dip is the lowest clear local minimum from 390 to 750 nm, and its place is only rough.", "These are the figures of the magnetic order that is given, and can change much with that order. The plasma energy and colour can be far off if the moments are false.", "The remaining notes are on the crystal's structure and ground state.", "r²SCAN+U+rVV10 can choose the wrong magnetic order, or give one to a crystal that really has none."], "caution": "Some of these results are doubtful; see the notes after them.", "structure": {"cell": {"a": 6.769, "c": 5.953}, "sites": [["K", "2d", "1/3", "2/3", 0.2749], ["Li", "1a", 0, 0, 0], ["Mn", "1b", 0, 0, 0.5], ["Cl", "6i", 0.1654, 0.8346, 0.7369]], "relaxed_in": "r²SCAN+U+rVV10 (U = 1.7 eV on Mn)", "starting_structure": "a calculated one, made by putting other elements into a structure from the Materials Project or the Crystallography Open Database and relaxing it with the learned potential PET-OMat"}, "values": {"unscreened_plasma_energy_of_free_electrons_eV": null, "polarisation_of_plasmon_and_onset": "none, as they are those of the mean ε", "lowest_plasmon_eV": null, "interband_onset_eV": null, "reflectance_percent": {"450 nm": 7, "550 nm": 5, "633 nm": 3, "650 nm": 3}, "permittivity_at_633_nm": {"ε1": 1.9, "ε2": 0.53}, "dip_in_reflectance": {"wavelength_nm": 650, "reflectance_percent": 3}, "interband_ε2": {"0.5 eV": 3.4, "0.75 eV": 0.01, "1 eV": 0.0, "1.25 eV": 0.35, "1.5 eV": 3.9, "2 eV": 0.46, "3 eV": 0.14, "5 eV": 1.0}, "colour_CIELAB": {"L*": 27, "a*": -6, "b*": -8, "C*": 10}, "sunlight_absorbed_by_an_opaque_piece_percent": 85, "daylight_through_a_10_nm_film_percent": 96, "width_of_hyperbolic_range_eV": 0.52, "absorption_of_a_small_sphere_in_water_um2_per_um3": {"400 to 700 nm": 2.6, "700 to 1350 nm": 5.9}, "mean_interband_ε2_from_800_to_2500_nm": 0.91}, "ground_state": {"method": "r²SCAN+U+rVV10", "program": "dft", "energy_above_hull_meV_per_atom": 27, "magnetic_order": "ferromagnetic", "kind_of_order_is_decided_in_this_method": false}, "notes_on_the_results": {"notes": ["In this method it is a semimetal, whose few free carriers depend on how the Fermi level is smeared. Their plasma energy comes out about 1.0 eV (1.2 across c and 0.1 along c), which is too rough to count as a value, and the plasmon gets none either.", "Up to 8 eV, the mean ε₂ of the transitions between bands has 5 peaks, of which the lowest in energy and the most prominent are 3.9 at 1.5 eV, 2.0 at 3.4 eV, 1.5 at 5.4 eV and 1.8 at 7.2 eV. It is already over 1 at 0.3 eV, the lowest energy that is looked at, so no onset is given. But it falls under 1 higher up. Counting only energies below 5 eV, it stays there longest from 1.76 eV, and that stretch ends at 3.30 eV.", "At 633 nm, depending on the polarisation, it reflects 2% across c and 5% along c, a contrast of 2 points by the unrounded values.", "Between 0.5 and 5 eV, a small sphere of it in water absorbs with its most prominent peak at 0.73 eV, where its cross-section for each volume is 125 μm² per μm³ and ε is −3.5 + 0.42i for the polarisation that absorbs most. The sphere's plasmon needs ε₁ near −3.5 and a small ε₂.", "From 0.40 eV to 0.92 eV the crystal is hyperbolic: ε₁ is negative for one polarisation and positive for another, and in both larger in size than ε₂. The loss matters least at 0.72 eV, where ε is −3.8 + 0.44i across c and 4.2 + 0.00i along c. Its lower end is set by the negative ε₁, and just beyond it ε is −22 + 24i across c. Its upper end is set by the negative ε₁, and just beyond it ε is −0.19 + 0.19i across c.", "The remaining notes are on the crystal's structure and ground state.", "The magnetic order is undecided, since the lowest states are too close to rank with confidence.", "The Mn ions lie on a symmetry axis and, by a rough count from the net moment, may have their d level partly filled. Uniform strains that split it led to no clearly lower state, but no run started from a Jahn–Teller distortion that alternates from ion to ion. So r²SCAN+U+rVV10 could have missed a gap that needs such a distortion, or an order of the orbitals or charges.", "The crystal comes out as a metal with its U, which suits insulators: a U favours moments, and an order of charges or orbitals that would open a gap can be missed."]}, "run_times": {"this_property": ["r²SCAN+U+rVV10 single point with independent-particle optics (10 atoms, 486 k-points, 114 bands, k·p interpolation between the k-points, spin-polarised): 23 s on 16 vCPUs (AMD EPYC)."]}}